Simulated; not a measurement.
{"formula": "YSc2ZrSb2", "space_group": "I4mm", "property": "orbital make-up of the electronic states", "method": {"name": "r²SCAN, with Löwdin's projections of the states", "program": "our DFT code", "known_error": "In our tests on 61 crystals, our DFT code and VASP agreed within 0.05 eV on a centre and 1 point on a share nine times in ten, but another choice of orbitals often changes a share by 10 to 60% of itself, and typically moves a centre by 0.1 eV, or by 0.3 for an early metal's d and 0.7 for a metal's p."}, "notes": ["Our DFT code projects the states on free atoms' orbitals, made orthogonal by Löwdin's method, and our own script averages over energy, so counts and shares are approximate.", "A shell's centre is the mean energy of the middle 80% of its filled states, over all its element's atoms, and its marks are the means around their 10% and 90% points. Its count includes its share of the bonds, so a formally empty shell has one too.", "Energies are from the Fermi level, and states are counted down to −17 eV. A shell may have gaps between its marks, so its centre is a mean and needn't be a level. Weight in a distant band can pull a mark far out, and the centre too.", "Densities of states are of both spins, and are converged to about 5%, except beside narrow peaks and in dips. Those at the Fermi level are averaged over about 0.1 eV, so beside a steep edge they take in its tail.", "The rest of the states lies in shells that aren't named, such as most elements' outer s, or in no orbital, as between the atoms. Most metals' empty p shells aren't projected on, so their neighbours' counts and shares take in part of that weight.", "The d shells of Y and Sc are wide enough to take in part of the neighbours' states, so their weight in the filled states and at the Fermi level can be too high.", "These states are calculated without spin–orbit coupling, which would split Sb 5p."], "caution": "The crystal's structure or ground state is in some doubt; see the notes after the results.", "structure": {"cell": {"a": 4.228, "c": 16.202}, "sites": [["Y", "2a", 0, 0, 0], ["Sc", "4b", 0, 0.5, 0.184], ["Zr", "2a", 0, 0, 0.3579], ["Sb", "2a", 0, 0, 0.5487], ["Sb", "2a", 0, 0, 0.8138]], "relaxed_in": "r²SCAN", "starting_structure": "a calculated one from the Open Quantum Materials Database"}, "values": {"filled_shells": {"Y 4d": {"electrons_per_atom": 2.3, "centre_eV": -2.07, "lower_mark_eV": null, "upper_mark_eV": -0.3}, "Sc 3d": {"electrons_per_atom": 2.0, "centre_eV": -1.35, "lower_mark_eV": -4.6, "upper_mark_eV": -0.2}, "Zr 4d": {"electrons_per_atom": 3.1, "centre_eV": -1.61, "lower_mark_eV": -4.9, "upper_mark_eV": -0.3}, "Sb 5s": {"electrons_per_atom": 1.5, "centre_eV": -10.11, "lower_mark_eV": -10.6, "upper_mark_eV": -8.9}, "Sb 5p": {"electrons_per_atom": 3.8, "centre_eV": -3.4, "lower_mark_eV": -4.7, "upper_mark_eV": -2.2}}, "states_at_the_fermi_level_per_eV_per_atom": 0.79, "mean_states_per_eV_per_atom_in_ranges_from_the_fermi_level": {"−1.5 to 0 eV": 0.75, "−0.3 to 0 eV": 0.88, "0 to 0.3 eV": 0.81, "0 to 1.5 eV": 0.74}, "shares_at_the_fermi_level_percent": {"Sc 3d": 52, "Zr 4d": 25, "Y 4d": 13, "Sb 5p": 3, "the rest": 7}, "states_at_the_fermi_level_per_eV_per_atom_of_its_element": {"Y 4d": 0.62, "Sc 3d": 1.24, "Zr 4d": 1.16, "Sb 5s": 0.006, "Sb 5p": 0.062}}, "ground_state": {"method": "r²SCAN", "program": "our DFT code", "energy_above_hull_meV_per_atom": 80, "magnetic_order": "ferromagnetic", "kind_of_order_is_decided_in_this_method": false}, "notes_on_the_results": {"notes": ["Part of Y 4d lies far down, among the s bands, which pull its lower mark down to −6.8 eV, so that isn't given as a value.", "Within 1.5 eV of the Fermi level the density of states, per eV and atom and averaged over about 0.1 eV, is highest (1.10) at −0.30 eV. It stays above half of that from −0.93 to +0.47 eV. Within 1.5 eV of the Fermi level it is lowest (0.43) at the lower end of that range.", "The remaining notes are on the crystal's structure and ground state.", "The magnetic order is undecided, since the lowest states are too close to rank with confidence. DFT often gives a metal weak moments that the real one lacks, so this one's may not be real."]}, "run_times": {"this_property": ["Our DFT code, r²SCAN single point with density of states (6 atoms, 9×9×9 k-mesh, 16×16×16 k-mesh for the density of states, spin-polarised): 34 s on 16 vCPUs (AMD EPYC)."]}}